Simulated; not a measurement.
{"formula": "CrRuAs", "space_group": "P-62m", "property": "a calculation that gave no result", "of": {"calculation": "magnetocrystalline anisotropy", "settings": {"functional": "r2SCAN", "self-consistent": false}}, "method": {"name": "magnetocrystalline anisotropy, for the crystal as relaxed in r²SCAN", "program": "dft"}, "notes": ["The remaining notes are on the crystal's structure and ground state.", "r²SCAN puts the magnetic metals Cr, Fe and Co too low in energy beside many of their compounds, so one that has been made can seem unstable, most of all where that element is among its competing phases.", "r²SCAN can give a metal moments that are too large, or that the real one lacks, and can choose the wrong order.", "r²SCAN's large moments on Cr made several metals' volumes over 5% too large in our tests."], "caution": "The crystal's structure or ground state is in some doubt; see the notes after the results.", "structure": {"cell": {"a": 6.412, "c": 3.721}, "sites": [["Cr", "3f", 0.4062, 0, 0], ["Ru", "3g", 0.7449, 0, 0.5], ["As", "1a", 0, 0, 0], ["As", "2d", "1/3", "2/3", 0.5]], "relaxed_in": "r²SCAN", "starting_structure": "a calculated one from the Open Quantum Materials Database"}, "ground_state": {"method": "r²SCAN", "program": "dft", "energy_above_hull_meV_per_atom": 30, "magnetic_order": "antiferromagnetic"}, "notes_on_the_results": {"notes": ["The anisotropy is not settled, since the spins' response to spin–orbit coupling comes out unstable. An unstable response may be the method's fault, or the calculated collinear order may be no minimum.", "The remaining notes are on the crystal's structure and ground state.", "The crystal lies 30 meV per atom above another structure of this formula, one from the Materials Project in space group Pnma.", "A non-collinear magnetic order, of which none was calculated, is likely to be lower.", "In its magnetic order, a distortion shifts atoms by up to 0.04 Å, which is averaged out in the structure that is given."]}, "run_times": {"this_calculation": ["r²SCAN single point with force-theorem magnetic anisotropy, stopped by an error, 3 runs (18 atoms, 180 k-points, spin-polarised): 2.8 to 4.5 min each on 16 vCPUs (AMD EPYC), summing to 10 min."]}}